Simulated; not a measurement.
{"formula": "NiMn2S4", "space_group": "Fd-3m", "property": "magnetic ground state among collinear orders", "method": {"name": "r²SCAN", "program": "dft", "known_error": "On metals of V to Ni other than oxides and halides in our tests, it told rightly whether a magnet has a net moment or is an antiferromagnet in 82 of 96, made strong magnets' net moments 14% too large on average, and gave moments to 13 of 22 that have no magnetic order. Its competing phases and elements may have used any of our builds. Put on one zero, their energies agreed within 0.13 meV per atom in nine of ten, but about one magnetic run in fifty ended in another state."}, "notes": ["The moments are spins alone, and a site's is that within a sphere whose radius is about 0.4 of its atom's shortest bond.", "The polarisation is averaged over about 0.1 eV.", "Without a U, r²SCAN can turn an insulating sulfide or selenide with moments into a metal, as r²SCAN did GaV₄S₈ in our tests, though most such metals had no gap in HSE06 either.", "r²SCAN can give a metal moments that are too large, or that the real one lacks, and can choose the wrong order."], "caution": "Some of these results are doubtful; see the notes after them.", "structure": {"origin_choice": 2, "cell": {"a": 9.809}, "sites": [["Ni", "8a", 0.125, 0.125, 0.125], ["Mn", "16d", 0.5, 0.5, 0.5], ["S", "32e", 0.2543, 0.2543, 0.2543]], "relaxed_in": "r²SCAN", "starting_structure": "a calculated one, made by putting other elements into a structure from the Materials Project or the Crystallography Open Database and relaxing it with the learned potential PET-OMat"}, "values": {"magnetic_order": "ferrimagnetic", "kind_of_order_is_decided_in_this_method": true, "net_moment_μB_per_formula_unit": 6.0, "magnetisation_T": 0.59, "site_moments_μB": {"Ni": -1.0, "Mn": 3.57, "S": -0.12}, "spin_polarisation_at_fermi_level_percent": 100, "whole_band_gap_of_the_insulating_spin_eV": 0.29, "list_of_orders": [{"order": "parallel spins on Mn with Ni opposed", "energy_meV_per_magnetic_atom": 0}, {"order": "spins opposed in 1/4 of the Mn–Mn pairs at 3.47 Å and half at 6.01 Å (0.8 μB on only half of the Ni)", "energy_meV_per_magnetic_atom": 76}, {"order": "spins opposed in 1/3 of the Mn–Mn pairs at 3.47 Å and 2/3 at 6.01 Å (0.5 μB on only half of the Ni)", "energy_meV_per_magnetic_atom": 92}, {"order": "spins opposed in 2/3 of the Mn–Mn pairs at 3.47 Å and 2/3 at 6.01 Å (no moment on Ni)", "energy_meV_per_magnetic_atom": 103}]}, "ground_state": {"method": "r²SCAN", "program": "dft", "energy_above_hull_meV_per_atom": 3}, "notes_on_the_results": {"notes": ["By their coarse meshes of k-points, the list's energies can be several meV off.", "Learned potentials relaxed some other structures of this formula and put them higher, and DFT didn't calculate them, so one may still be lower.", "Spins are parallel out to 3.47 Å, and opposed in all of the Mn–Ni pairs at 4.07 Å and in none of the Ni–Ni pairs at 4.25 Å.", "This is the lowest state found from 14 collinear starts. The list's distances and energies, per Ni or Mn atom, are from rougher runs with fewer k-points, on the structure relaxed from parallel spins. With the two compared states relaxed and with the full k-points, the best other state whose large spins aren't parallel lies 67 meV per Ni or Mn atom higher. The list leaves out further states, from +105 up.", "It is a half-metal, with its gap in the minority spin."]}}